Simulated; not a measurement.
{"formula": "Ti2VIr", "space_group": "P4_2/mmc", "property": "optical response and colour of a metal", "method": {"name": "r²SCAN", "program": "dft", "known_error": "In our tests on 21 metals, its reflectance near 633 nm missed the measured one by 4 percentage points in the median, but by 19 to 28 in copper, TiN and AuAl₂, and in an earlier test by 38 in VN."}, "notes": ["The spectrum is that of independent particles, without local fields or spin–orbit coupling. The free electrons' damping isn't calculated, but taken as 0.1 eV. The transitions between bands are smeared by 0.1 eV, and their lifetimes, which would smooth peaks and dips, are left out.", "A reflectance is a flat surface's at normal incidence, and the colour is that of its mirror reflection in daylight. They and ε are means over polarisations. The film is free-standing and has that mean ε, and the sunlight is AM1.5G. The sphere is far smaller than the wavelength, and a value for a range is a mean over photon energy.", "These are the figures of the magnetic order that is given, and can change much with that order. The plasma energy and colour can be far off if the moments are false.", "The lowest plasmon is taken as the first energy at which ε₁ rises through zero with an ε₂ under 2, or under 5 if that zero is sharp. The strongest peak of energy loss can lie far higher. Over 8 eV ε₁ often grazes zero, so the plasmon can be many eV wide, and another zero could have counted. Its energy hasn't been tested against measurement."], "caution": "The crystal's structure or ground state is in some doubt; see the notes after the results.", "structure": {"cell": {"a": 4.962, "c": 4.824}, "sites": [["Ti", "4j", 0.2521, 0, 0], ["V", "2f", 0.5, 0.5, 0.25], ["Ir", "2c", 0, 0.5, 0]], "relaxed_in": "r²SCAN", "starting_structure": "a calculated one from the Open Quantum Materials Database"}, "values": {"unscreened_plasma_energy_of_free_electrons_eV": 3.78, "least_unscreened_plasma_energy_over_polarisations_eV": 3.2, "polarisation_of_plasmon_and_onset": "across c", "lowest_plasmon_eV": 10.78, "interband_onset_eV": null, "reflectance_percent": {"450 nm": 55, "550 nm": 64, "633 nm": 65, "650 nm": 66}, "permittivity_at_633_nm": {"ε1": -7.3, "ε2": 33}, "interband_ε2": {"0.5 eV": 79, "0.75 eV": 61, "1 eV": 45, "1.25 eV": 42, "1.5 eV": 44, "2 eV": 32, "3 eV": 14, "5 eV": 11}, "plasmonic_quality_−ε1/ε2_at_633_nm": 0.22, "colour_CIELAB": {"L*": 84, "a*": -1, "b*": 8, "C*": 8}, "sunlight_absorbed_by_an_opaque_piece_percent": 36, "daylight_through_a_10_nm_film_percent": 16, "width_of_hyperbolic_range_eV": 0.0, "absorption_of_a_small_sphere_in_water_um2_per_um3": {"400 to 700 nm": 13, "700 to 1350 nm": 3.2}, "mean_interband_ε2_from_800_to_2500_nm": 51}, "ground_state": {"method": "r²SCAN", "program": "dft", "energy_above_hull_meV_per_atom": 78, "magnetic_order": "antiferromagnetic", "kind_of_order_is_decided_in_this_method": false}, "notes_on_the_results": {"notes": ["The free electrons' plasma energy is 3.78 eV (4.0 across c and 3.2 along c). The plasmon is given for light polarised across c, where the crystal conducts best. That polarisation's ε₁ first rises through zero at 1.03 eV, but with an ε₂ of 41 that is too damped to count as a plasmon. The lowest zero that is sharp, or has little loss, is the plasmon at 10.78 eV.", "Up to 8 eV, the mean ε₂ of the transitions between bands has a local peak of 19 at 3.6 eV. For light polarised across c, the ε₂ of the transitions between bands is already over 1 at 0.3 eV, the lowest energy that is looked at, so no onset is given. A clear window, in which it stays under 1 just above the plasmon, is looked for only where the plasmon lies under 5 eV.", "At 633 nm, depending on the polarisation, it reflects 64% across c and 67% along c, a contrast of 3 points.", "The absorption of a small sphere of it in water has no strong, clear peak between 0.5 and 5 eV, but rises to 47 μm² per μm³ by 5 eV. The sphere's plasmon needs ε₁ near −3.5 and a small ε₂.", "From 0.46 eV to 1.02 eV, ε₁ is negative for one polarisation and positive for another, and that is the widest of several such stretches. But to count as hyperbolic it has to be larger in size than ε₂ in both, and no such range is 0.05 eV wide. Within that stretch it comes nearest at 0.64 eV, where ε is −23 + 65i across c and 24 + 79i along c.", "The remaining notes are on the crystal's structure and ground state.", "The crystal lies 78 meV per atom above another structure of this formula, one from the Materials Project in space group Fm-3m.", "The magnetic order is undecided, since the lowest states are too close to rank with confidence. DFT often gives a metal weak moments that the real one lacks, so this one's may not be real."]}, "run_times": {"this_property": ["r²SCAN single point with independent-particle optics (8 atoms, 686 k-points, 133 bands, k·p interpolation between the k-points, spin-polarised): 65 s on 16 vCPUs (AMD EPYC)."]}}